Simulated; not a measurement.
{"formula": "Co2Ir3Pt2", "space_group": "Cmmm", "property": "plasma frequency and Fermi velocity", "method": {"name": "r²SCAN", "program": "The DFT code and BoltzTraP2 26.3.1", "known_error": "In our tests on 28 metals, its plasma frequencies missed the measured ones by 13% in the median and were mostly too high, most of all in the magnets Fe and FeSn, at 1.7 and 2.6 times the measured."}, "notes": ["BoltzTraP2 interpolated the bands from 3525 irreducible k-points. The sums over the Fermi surface are at 300 K, without spin–orbit coupling. The plasma frequency is Drude's, unscreened. All electrons are taken to have one mean free path λ, which isn't calculated. Correlations that make electrons heavier are left out.", "These are the figures of the magnetic order that is given, and can change much with that order.", "The remaining notes are on the crystal's structure and ground state.", "r²SCAN puts the magnetic metals Cr, Fe and Co too low in energy beside many of their compounds, so one that has been made can seem unstable, most of all where that element is among its competing phases.", "r²SCAN can give a metal moments that are too large, or that the real one lacks, and can choose the wrong order."], "caution": "The crystal's structure or ground state is in some doubt; see the notes after the results.", "values": {"plasma_frequency_eV": 5.77, "rms_fermi_velocity_1e5_m_per_s": 4.41, "resistivity_times_mean_free_path_1e-16_ohm_m2": 7.15, "lowest_plasma_frequency_eV": 3.05, "highest_plasma_frequency_eV": 6.96, "resistivity_times_mean_free_path_along_best_axis_1e-16_ohm_m2": 5.13, "resistivity_times_mean_free_path_along_worst_axis_1e-16_ohm_m2": 23.1}, "structure": {"cell": {"a": 2.693, "b": 26.785, "c": 2.693}, "sites": [["Co", "4i", 0, 0.139, 0], ["Ir", "2a", 0, 0, 0], ["Ir", "4j", 0, 0.4284, 0.5], ["Pt", "4j", 0, 0.2942, 0.5]], "relaxed_in": "r²SCAN", "starting_structure": "a calculated one from the Alexandria database"}, "ground_state": {"method": "r²SCAN", "program": "dft", "energy_above_hull_meV_per_atom": 81, "magnetic_order": "antiferromagnetic", "kind_of_order_is_decided_in_this_method": false}, "notes_on_the_results": {"notes": ["The plasma frequency is 6.96 eV along c, 6.50 along a and 3.05 along b, with a root mean square of 5.77. On their own k-mesh, these sums have 0.91 states per eV and atom at the Fermi level.", "The resistivity times λ is 5.13 × 10⁻¹⁶ Ω m² along c, 5.51 along a and 23.1 along b, with a harmonic mean of 7.15.", "The remaining notes are on the crystal's structure and ground state.", "The magnetic order is undecided, since the lowest states are too close to rank with confidence."]}, "run_times": {"this_property": ["r²SCAN single point with band energies, 29 runs (14 atoms, 432 k-points, spin-polarised): from 32 s (bands at 110 k-points) to 2.7 min (bands at 289 k-points) on 16 vCPUs, summing to 33 min.", "BoltzTraP2, band interpolation and Boltzmann transport, 4 runs (14 atoms, 56 bands): from 13 s (110 irreducible k-points) to 41 s (1,444 irreducible k-points) on 4 vCPUs (AMD EPYC), summing to 89 s.", "BoltzTraP2, band interpolation and Boltzmann transport (14 atoms, 56 bands, 3,525 irreducible k-points): 79 s on 32 vCPUs (Intel Xeon).", "Together these used 9.6 vCPU-hours."]}}